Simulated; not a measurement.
{"formula": "Mg2ZnCrN4", "space_group": "I-42m", "property": "orbital make-up of the electronic states", "method": {"name": "r²SCAN, with Löwdin's projections of the states", "program": "our DFT code", "known_error": "In our tests on 61 crystals, our DFT code and VASP agreed within 0.05 eV on a centre and 1 point on a share nine times in ten, but another choice of orbitals often changes a share by 10 to 60% of itself, and typically moves a centre by 0.1 eV, or by 0.3 for an early metal's d and 0.7 for a metal's p."}, "notes": ["Our DFT code projects the states on free atoms' orbitals, made orthogonal by Löwdin's method, and our own script averages over energy, so counts and shares are approximate.", "A shell's centre is the mean energy of the middle 80% of its filled states, over all its element's atoms, and its marks are the means around their 10% and 90% points. Its count includes its share of the bonds, so a formally empty shell has one too.", "What a shell has below the lowest energy that is counted, as in the 2s bands of N, O and F, is left out, so its count can be short.", "In our tests against measurement (in arXiv:1505.05245 and arXiv:2007.11150), r²SCAN put the d states of Zn and Cd 1.6 to 3.2 eV too high.", "Energies are from the valence-band top, and states are counted down to −12 eV, or −17 for Zn 3d. A shell may have gaps between its marks, so its centre is a mean and needn't be a level. Weight in a distant band can pull a mark far out, and the centre too.", "The shares of the highest filled and the lowest empty state are means over any states that are degenerate with them. Those within 0.3 eV can differ, since a flatter band nearby can outweigh that state.", "The rest of the states lies in shells that aren't named, such as most elements' outer s, or in no orbital, as between the atoms. Most metals' empty p shells aren't projected on, so their neighbours' counts and shares take in part of that weight."], "values": {"filled_shells": {"Zn 3d": {"electrons_per_atom": 9.9, "centre_eV": -5.78, "lower_mark_eV": -6.0, "upper_mark_eV": -4.2}, "Cr 3d": {"electrons_per_atom": 4.2, "centre_eV": -3.5, "lower_mark_eV": -5.0, "upper_mark_eV": -2.3}, "N 2p": {"electrons_per_atom": 4.5, "centre_eV": -2.43, "lower_mark_eV": -4.9, "upper_mark_eV": -0.5}}, "shares_within_0.3_eV_of_the_valence_band_top_percent": {"N 2p": 91, "Zn 3d": 4, "Cr 3d": 1, "the rest": 4}, "shares_within_0.3_eV_of_the_conduction_band_bottom_percent": {"Cr 3d": 61, "N 2p": 16, "the rest": 24}, "shares_of_the_highest_filled_state_percent": {"N 2p": 90, "Zn 3d": 6, "the rest": 4}, "shares_of_the_lowest_empty_state_percent": {"Cr 3d": 60, "N 2p": 12, "the rest": 29}}, "structure": {"cell": {"a": 4.562, "c": 9.011}, "sites": [["Mg", "4d", 0, 0.5, 0.25], ["Zn", "2a", 0, 0, 0], ["Cr", "2b", 0, 0, 0.5], ["N", "8i", 0.221, 0.221, 0.3895]], "relaxed_in": "r²SCAN", "starting_structure": "a calculated one from the Alexandria database"}, "ground_state": {"method": "r²SCAN", "program": "our DFT code", "energy_above_hull_meV_per_atom": 37, "magnetic_order": "none"}, "notes_on_the_results": {"notes": ["The remaining notes are on the crystal's structure and ground state.", "At its size, the gap in r²SCAN is typically 20 to 40% too narrow, by our tests, and can be under half the real one."]}, "run_times": {"this_property": ["Our DFT code, r²SCAN single point with density of states (8 atoms, 6×6×6 k-mesh, 14×14×14 k-mesh for the density of states): 13 s on 16 vCPUs (AMD EPYC)."]}}